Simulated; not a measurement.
{"formula": "C11H10ClNO2S", "space_group": "P-1", "property": "electric field gradients and quadrupole couplings", "method": {"name": "r²SCAN+rVV10", "program": "dft", "known_error": "In our tests on 74 crystals, 83 quadrupole couplings of various elements lay typically 10% from the measured ones, and within 25% four times in five, though small ones can be far off."}, "notes": ["The gradients are for atoms at rest. Vzz is the tensor's principal value of largest size. A coupling is the size of eQVzz/h, for the isotope's tabulated quadrupole moment Q (Stone, IAEA, INDC(NDS)-0833, 2021). A site's number counts its element's sites in the structure's order.", "Our tests had no ²H, and no ¹⁴N in a molecule. Where water or a CH₃, NH₃ or NH₄ group turns, a measured coupling is an average, and can be far smaller.", "The remaining notes are on the crystal's structure and ground state.", "In a crystal of molecules, the gap in r²SCAN+rVV10 was typically 35 to 45% narrower than by G₀W₀ in our tests."], "caution": "Some of these results are doubtful; see the notes after them.", "values": {"sites": {"C1": {"Vzz_1e21_V_per_m2": -3.67, "asymmetry": 0.84}, "C2": {"Vzz_1e21_V_per_m2": 2.02, "asymmetry": 0.88}, "C3": {"Vzz_1e21_V_per_m2": 3.33, "asymmetry": 0.13}, "C4": {"Vzz_1e21_V_per_m2": 3.08, "asymmetry": 0.06}, "C5": {"Vzz_1e21_V_per_m2": 3.36, "asymmetry": 0.13}, "C6": {"Vzz_1e21_V_per_m2": -2.73, "asymmetry": 0.1}, "C7": {"Vzz_1e21_V_per_m2": 4.71, "asymmetry": 0.26}, "C8": {"Vzz_1e21_V_per_m2": 4.23, "asymmetry": 0.39}, "C9": {"Vzz_1e21_V_per_m2": 3.3, "asymmetry": 0.12}, "C10": {"Vzz_1e21_V_per_m2": 3.08, "asymmetry": 0.03}, "C11": {"Vzz_1e21_V_per_m2": 3.33, "asymmetry": 0.34}, "H1": {"Vzz_1e21_V_per_m2": 2.57, "asymmetry": 0.03, "isotope": "2H", "quadrupole_coupling_size_MHz": 0.178, "highest_NQR_line_MHz": 0.135}, "H2": {"Vzz_1e21_V_per_m2": 2.84, "asymmetry": 0.05, "isotope": "2H", "quadrupole_coupling_size_MHz": 0.197, "highest_NQR_line_MHz": 0.15}, "H3": {"Vzz_1e21_V_per_m2": 2.73, "asymmetry": 0.06, "isotope": "2H", "quadrupole_coupling_size_MHz": 0.189, "highest_NQR_line_MHz": 0.144}, "H4": {"Vzz_1e21_V_per_m2": 2.71, "asymmetry": 0.04, "isotope": "2H", "quadrupole_coupling_size_MHz": 0.188, "highest_NQR_line_MHz": 0.143}, "H5": {"Vzz_1e21_V_per_m2": 2.85, "asymmetry": 0.06, "isotope": "2H", "quadrupole_coupling_size_MHz": 0.197, "highest_NQR_line_MHz": 0.151}, "H6": {"Vzz_1e21_V_per_m2": 2.88, "asymmetry": 0.04, "isotope": "2H", "quadrupole_coupling_size_MHz": 0.199, "highest_NQR_line_MHz": 0.151}, "H7": {"Vzz_1e21_V_per_m2": 2.87, "asymmetry": 0.05, "isotope": "2H", "quadrupole_coupling_size_MHz": 0.198, "highest_NQR_line_MHz": 0.152}, "H8": {"Vzz_1e21_V_per_m2": 2.84, "asymmetry": 0.06, "isotope": "2H", "quadrupole_coupling_size_MHz": 0.197, "highest_NQR_line_MHz": 0.15}, "H9": {"Vzz_1e21_V_per_m2": 2.69, "asymmetry": 0.06, "isotope": "2H", "quadrupole_coupling_size_MHz": 0.186, "highest_NQR_line_MHz": 0.142}, "H10": {"Vzz_1e21_V_per_m2": 2.72, "asymmetry": 0.06, "isotope": "2H", "quadrupole_coupling_size_MHz": 0.188, "highest_NQR_line_MHz": 0.144}, "O1": {"Vzz_1e21_V_per_m2": -14.4, "asymmetry": 0.05, "isotope": "17O", "quadrupole_coupling_size_MHz": 8.94, "highest_NQR_line_MHz": 2.68}, "O2": {"Vzz_1e21_V_per_m2": 15.9, "asymmetry": 0.43, "isotope": "17O", "quadrupole_coupling_size_MHz": 9.84, "highest_NQR_line_MHz": 2.86}, "N": {"Vzz_1e21_V_per_m2": -7.31, "asymmetry": 0.57, "isotope": "14N", "quadrupole_coupling_size_MHz": 3.61, "highest_NQR_line_MHz": 3.22}, "S": {"Vzz_1e21_V_per_m2": -25.7, "asymmetry": 0.82, "isotope": "33S", "quadrupole_coupling_size_MHz": 43.1, "highest_NQR_line_MHz": 23.9}, "Cl": {"Vzz_1e21_V_per_m2": 34.7, "asymmetry": 0.04, "Vzz_axis": "towards a neighbouring C", "isotope": "35Cl", "quadrupole_coupling_size_MHz": 68.6, "highest_NQR_line_MHz": 34.3}}}, "structure": {"cell": {"a": 5.41, "b": 8.121, "c": 13.042, "alpha": 81.32, "beta": 83.46, "gamma": 80.12}, "sites": [["C", "2i", 0.0236, 0.2673, 0.168], ["C", "2i", 0.0057, 0.7417, 0.942], ["C", "2i", 0.044, 0.777, 0.1479], ["C", "2i", 0.178, 0.1553, 0.898], ["C", "2i", 0.1978, 0.1743, 0.0004], ["C", "2i", 0.1884, 0.0898, 0.5906], ["C", "2i", 0.188, 0.5233, 0.6342], ["C", "2i", 0.1935, 0.6931, 0.6671], ["C", "2i", 0.2285, 0.6744, 0.9879], ["C", "2i", 0.2455, 0.6903, 0.0913], ["C", "2i", 0.4213, 0.7687, 0.6167], ["H", "2i", 0.0208, 0.7746, 0.6439], ["H", "2i", 0.0613, 0.7935, 0.2277], ["H", "2i", 0.0368, 0.4636, 0.6788], ["H", "2i", 0.1661, 0.5382, 0.5513], ["H", "2i", 0.3341, 0.0872, 0.8539], ["H", "2i", 0.3685, 0.1232, 0.0377], ["H", "2i", 0.3872, 0.6127, 0.9421], ["H", "2i", 0.4172, 0.6378, 0.1278], ["H", "2i", 0.4289, 0.7758, 0.5323], ["H", "2i", 0.4058, 0.3049, 0.3552], ["O", "2i", 0.2223, 0.228, 0.2072], ["O", "2i", 0.1967, 0.6797, 0.7781], ["N", "2i", 0.0217, 0.1785, 0.5522], ["S", "2i", 0.4323, 0.9763, 0.6508], ["Cl", "2i", 0.4773, 0.3803, 0.6546]], "relaxed_in": "r²SCAN+rVV10", "starting_structure": "a measured one from the Crystallography Open Database"}, "ground_state": {"method": "r²SCAN+rVV10", "program": "dft", "energy_above_hull_meV_per_atom": 278, "magnetic_order": "none"}, "notes_on_the_results": {"notes": ["By Löwdin's projections, Cl's p orbital along the axis of Vzz holds 1.30 electrons, and the two across it 1.96 each on average. These counts move charge from anions to cations, so they compare only between sites with like neighbours, and to about 0.03 electron. In our tests such counts followed large changes of a gradient, but not always those of about 10%.", "Where the asymmetry is near 1, Vzz's sign and axis say little.", "The remaining notes are on the crystal's structure and ground state.", "Its volume ends 8% smaller than in the measured structure from which it began. The calculation leaves out thermal and zero-point expansion."]}, "run_times": {"this_property": ["r²SCAN+rVV10 single point with electric field gradients (52 atoms, 84 k-points): 21 s on 16 vCPUs (Intel Xeon).", "r²SCAN+rVV10 single point (52 atoms, 84 k-points): 46 s on 16 vCPUs (Intel Xeon).", "Together these used 18 vCPU-minutes."]}}